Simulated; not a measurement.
{"material": "P4/nmm TaMoN(001) on Fm-3m TaN(100)", "family": "joints between two conductors", "design": {"substrate": "TaN Fm-3m", "film": "TaMoN", "fit": 1}, "method": "One abrupt interface between two stoichiometric slabs in vacuum, at 0 K, with the film strained to the substrate. Indices are on the axes of each space group's standard setting. Each crystal was relaxed beforehand in r²SCAN+rVV10 in VASP. The learned potential PET-MAD ranked its faces and endings, and with D3 chose the arrangement, and but for magnetic metals and some other magnets set the film's thinning and inner displacements and each slab's far face, which DFT holds as they are. r²SCAN+rVV10 in our DFT code (PAW, 480 eV, dipole correction) relaxed up to 6 Å on each side of the interface, and the same atoms of each slab alone, for up to three pairs of endings. The values are those of the pair with the highest work of separation less the cost of its two cuts, which is the potential's less what the bare slabs gain in DFT.", "check_against_measurements": {"summary": "The works were compared with published values for 30 pairs. The 6 pairs of solid elements, whose values rest on estimated surface energies, were 0.27 J/m² off (root mean square), but the 24 of a metal on a carbide, nitride or boride, mostly measured as liquid drops and then raised by 28% (the median by which the solid metals' calculated surface energies exceed their liquids' measured surface tensions), were 1.3 J/m² too high on average, and their differences hardly beat predicting none (1.15 against 1.26 J/m²). The work functions of 41 faces, nearly all of elements, were 0.31 eV off, and 0.11 eV too low on average. Works between other compounds, and the distance, are unchecked. About a fifth of the library was added after this comparison: most of its magnets, ordered alloys and semimetals, every crystal of over 24 atoms, and those with Pr, Nd or a noble gas.", "properties": {"work of separation": {"bar": "missed, with an error in a change of 1.18 J/m², against a bar of 0.45 and 1.44 for predicting no change", "least_change_taken_as_resolved": "1.45 J/m²"}, "contact potential": {"bar": "missed, with an error in a change of 0.41 eV, against a bar of 0.30 and 0.82 for predicting no change", "least_change_taken_as_resolved": "0.45 eV"}}}, "warnings": ["Nothing tests how far the two crystals would react in time, or whether this interface could be grown. Other faces, endings or oxygen contents can give very different values."], "caution": "Some of these results are doubtful; see the notes after them.", "substrate": {"formula": "TaN", "space_group": "Fm-3m", "lattice_lengths_A": [4.389, 4.389, 4.389], "face": "(100)", "cells_in_the_ending": 1, "outer_planes_before_relaxing": "TaN, TaN at 2.2 Å", "on_the_relaxed_bare_face": "each element's outermost atom lies at a depth of 0.0 Å for N and 0.4 Å for Ta", "bare_work_function_eV": 3.13}, "film": {"formula": "TaMoN", "space_group": "P4/nmm", "lattice_lengths_A": [3.072, 3.072, 7.81], "face": "(001)", "cells_in_the_ending": 1, "outer_planes_before_relaxing": "N, Ta at 0.3 Å, Mo at 2.2 Å", "on_the_relaxed_bare_face": "each element's outermost atom lies at a depth of 0.0 Å for N, 0.4 Å for Ta and 2.2 Å for Mo", "note": "The lattice lengths are the unstrained crystal's, and the bare levels the strained film's.", "bare_work_function_eV": 2.77}, "fit": "1 cell of TaMoN(001) on 1 of TaN(100), with [010] along [011], in 9.6 Å² and 24 atoms; the film is strained by +1.0% and +1.0% in the plane and −0.4% along its normal", "values": {"work_of_separation_J_per_m2": 3.64, "shortest_distance_across_A": 2.24, "contact_potential_eV": -0.36}, "standard_errors": {}, "definitions": {"work_of_separation_J_per_m2": "The energy to part the interface into two relaxed slabs, with the film still strained.", "shortest_distance_across_A": "The shortest distance between an atom of the substrate and one of the film.", "contact_potential_eV": "The film's work function less the substrate's, on the bare faces that join."}, "search": ["the learned potential PET-MAD, with D3's dispersion, relaxed 32 placings, and has a work of separation of 3.33 J/m² for this one", "TaN ends, before relaxing and in one cell of its face, in TaN, TaN at 2.2 Å", "TaMoN ends, before relaxing and in one cell of its face, in N, Ta at 0.3 Å, Mo at 2.2 Å"], "other_endings": [], "bonding": "shortest distance across 2.24 Å (N–Ta, the film's atom first); contacts within 1.17 times their covalent radii and 0.7 Å of both atoms' shortest: N–Ta 10.4 per nm² at 2.24 Å, Ta–N 10.4 per nm² at 2.24 Å", "structure": {"cell_A": [[3.103, 0.0, 0.0], [0.0, 3.103, 0.0], [0.0, 0.0, 40.32]], "symbols": "Ta N Ta N Ta N Ta N Ta N Ta N N Ta Mo Mo Ta N N Ta Mo Mo Ta N", "substrate_atoms": 12, "positions_from_the_learned_potential_A": [[1.27, 1.45, 7.03], [2.83, 3.0, 6.67], [2.87, 3.02, 8.96], [1.31, 1.48, 9.21], [1.26, 1.46, 11.42], [2.8, 3.01, 11.21], [2.9, 3.06, 13.42], [1.35, 1.51, 13.71], [1.33, 1.5, 15.94], [2.88, 3.06, 15.62], [2.97, 3.08, 17.9], [1.42, 1.53, 18.21], [1.41, 1.53, 33.65], [2.96, 3.08, 33.29], [1.41, 1.53, 31.47], [2.96, 3.08, 30.0], [1.41, 1.53, 28.17], [2.96, 3.08, 27.83], [1.41, 1.53, 25.92], [2.96, 3.08, 25.59], [1.41, 1.53, 23.76], [2.96, 3.08, 22.28], [1.41, 1.53, 20.45], [2.97, 3.08, 20.1]], "relaxed_positions_A": [[1.27, 1.45, 7.03], [2.83, 3.0, 6.67], [2.87, 3.02, 8.96], [1.31, 1.48, 9.21], [1.26, 1.46, 11.42], [2.8, 3.01, 11.21], [3.09, 3.23, 13.39], [1.53, 1.67, 13.71], [1.43, 1.58, 15.93], [2.99, 3.14, 15.63], [3.1, 3.21, 17.89], [1.55, 1.65, 18.21], [1.51, 1.61, 33.68], [3.06, 3.16, 33.31], [1.51, 1.61, 31.5], [3.06, 3.17, 30.03], [1.51, 1.62, 28.2], [3.07, 3.17, 27.86], [1.51, 1.62, 25.95], [3.07, 3.17, 25.61], [1.51, 1.62, 23.78], [3.07, 3.18, 22.29], [1.52, 1.63, 20.45], [3.08, 3.18, 20.13]], "largest_force_eV_per_A": 0.043}, "notes_on_the_results": {"warnings": ["In the joined cell, through much of the slab of TaN, some distances between neighbours have changed by about 0.3 Å beyond any strain, so it may no longer have the structure that is named."]}, "run_times": ["structure search with the learned potential PET-MAD and D3 (24 atoms): 65 s on 16 vCPUs (Intel Xeon).", "r²SCAN+rVV10 relaxation of a slab in our DFT code, 3 runs (12 to 24 atoms): 22 to 52 s each on 16 vCPUs (AMD EPYC).", "r²SCAN+rVV10 single point of a slab in our DFT code, 3 runs (12 to 24 atoms): 10 to 23 s each on 16 vCPUs (AMD EPYC, Intel Xeon)."]}